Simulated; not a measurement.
{"material": "amorphous SiO₂/largely crystalline HfO₂ with an oxide layer of 75% Sc and 25% Ba", "family": "dipole layers between amorphous silica and largely crystalline hafnia", "design": {"dopant": "Ba", "codopant": "Sc", "share": 75}, "added_cations_1e14_per_cm2": {"Ba": 1.81, "Sc": 5.44}, "method": "Learned potentials made this structure. NEP89 quenched the two films, and PET-MAD relaxed them, and then, with every mass set to 25 u, melted the middle of the stack at 5000 K, held it at 3200 K for 4.5 ps, cooled it to 1400 K in 9 ps and then to 100 K, and relaxed it. r²SCAN at 500 eV (PAW, Γ point, dipole correction) then relaxed it for up to 12 steps, towards 0.12 eV/Å. Atoms tagged 0 stayed where the potentials put them, and those tagged 2 moved as one body. The undoped stacks' and crystalline oxides' values were calculated beforehand in the DFT code, with the same PAW files. A threshold shift is the vacuum step of a blank, which is the same stack with a layer of HfO₂, less this stack's.", "check_against_measurements": "This method missed its check: for six elements, differences between mean shifts were 0.32 V off, where 0.25 was allowed and predicting no change gives 0.44. That supports a large change's direction, and not its size. The other quantities are unchecked. No measured shift was compared for Ba. Measured with Sc alone, in other stacks: −0.05 V for a whole film of its oxide, with fixed charge taken out (Adachi et al., ECS Transactions 11(4), 157, 2007).", "limits": "There is no silicon channel, gate metal or fixed charge, and the layer was put at the interface by hand. The potentials have no explicit long-range electrostatics. PET-MAD's energies favour large dipoles more than r²SCAN's do, so it probably exaggerates differences between layers. The slab's free faces can set its gap. The melt's height is fixed by an assumed volume for each oxide, which the added thickness mostly repeats.", "note": "This is one small glass. Its step scatters from glass to glass by 0.6 to 1.2 V, depending on the layer, so only the mean of many is a prediction. A state's shares are as the DFT code divides it among the atoms, and another division would give other shares.", "zero_of_the_shifts": "The blank only adds HfO₂ to HfO₂, which should shift nothing, yet its vacuum step lies 0.26 ± 0.05 V from that of the stack with no layer, for an unknown cause. So the zero of these shifts is unsure by about that much, and those from the blank were mostly more negative than the measured ones.", "threshold_shift_of_all_cells_V": {"mean": -0.555, "standard_error": 0.081, "cells": 128, "mean_from_the_stack_with_no_layer": -0.291}, "r2SCAN": {"vacuum_step_hafnia_less_silica_eV": -0.151, "slab_gap_eV": 4.092, "highest_filled_state_shares": {"O": 0.95, "Si": 0.0, "Hf": 0.05, "Ba": 0.0, "Sc": 0.0}, "lowest_empty_state_shares": {"O": 0.49, "Si": 0.03, "Hf": 0.35, "Ba": 0.01, "Sc": 0.12}, "threshold_shift_V": -1.264, "largest_force_left_eV_per_angstrom": 0.082, "dopants": {"Ba": {"effective_coordination_number": 6.96, "oxygen_bond_angstrom": 2.733, "share_of_its_oxygens_on_Si": 0.25, "share_of_its_oxygens_on_Hf": 0.75}, "Sc": {"effective_coordination_number": 5.01, "oxygen_bond_angstrom": 2.085, "share_of_its_oxygens_on_Si": 0.27, "share_of_its_oxygens_on_Hf": 0.73}}, "Si_O_Si_bridges": 44, "oxygens_on_one_Si": 8, "O_O_bonds": 0}, "structure_from_the_learned_potentials": {"cell_angstrom": [10.5, 10.5, 29.0], "elements": "O O O O O Si Si O Si Si Si O Si Si O O O Si O Si Si O O Si Si Si O O O O O Si O O O O O O O O Si O O O Si O O O O O O O O Si O O O Si Si O Si Si Si O Si O Si O O O O O Hf O O O Hf O Hf O O O O O O O Hf O O O Hf Hf O O O O Hf O O O O O O Hf Hf O Hf O Hf O O Hf O O Hf Hf O O Hf O Hf O Hf O Hf O Hf O O Hf O Hf O O Hf O O O O O O O Hf Hf Ba O Sc Sc O O O Sc Sc Sc O Sc O O O O Ba O O", "tags": "1010110000001111001011010011000100110011101000010101110010110100101101102112222212121122122122212121111111122221112221122112111222121212212112111111111111111111111", "positions_angstrom": [[2.827, 6.974, 11.956], [6.463, 9.793, 5.323], [8.717, 6.406, 12.013], [7.145, 3.904, 5.704], [6.788, 2.549, 11.958], [9.464, 0.782, 9.123], [5.062, 9.721, 6.161], [4.737, 3.018, 6.247], [2.286, 0.317, 6.241], [1.471, 7.931, 7.51], [6.609, 5.971, 8.596], [3.157, 4.156, 7.977], [2.253, 5.516, 11.842], [9.603, 5.035, 11.935], [1.434, 8.248, 9.124], [3.0, 4.545, 12.926], [5.326, 6.929, 8.222], [5.747, 4.28, 6.439], [1.426, 5.057, 14.985], [3.699, 2.698, 7.437], [1.45, 9.629, 9.987], [4.348, 1.448, 11.339], [3.79, 0.089, 5.605], [2.977, 4.67, 14.579], [8.681, 3.822, 6.272], [6.807, 9.943, 8.59], [10.44, 10.237, 9.888], [4.248, 9.048, 11.852], [4.597, 8.189, 6.051], [6.177, 4.528, 7.99], [0.676, 4.201, 8.616], [3.558, 1.499, 9.911], [8.748, 3.639, 7.892], [8.982, 10.395, 5.384], [0.67, 5.375, 12.085], [6.743, 5.946, 10.202], [1.889, 9.407, 6.952], [8.011, 6.479, 7.876], [9.821, 2.192, 9.819], [7.844, 0.562, 9.21], [2.157, 4.054, 9.242], [4.516, 2.015, 8.656], [1.56, 3.19, 19.025], [9.978, 0.842, 7.6], [9.97, 1.032, 5.984], [5.452, 10.163, 7.7], [8.366, 7.775, 5.561], [2.363, 2.631, 10.051], [2.732, 6.909, 7.257], [1.678, 9.356, 11.569], [0.962, 0.732, 5.377], [2.379, 8.551, 13.92], [2.705, 0.133, 9.6], [2.813, 8.504, 12.397], [9.45, 2.54, 5.625], [2.49, 1.681, 7.114], [6.542, 7.795, 12.133], [7.912, 9.303, 5.902], [5.824, 9.103, 11.486], [6.23, 9.154, 9.902], [9.066, 6.73, 6.616], [7.107, 6.326, 11.722], [4.341, 6.862, 6.912], [4.889, 5.607, 6.007], [5.711, 1.43, 12.338], [9.337, 5.275, 5.934], [9.732, 3.667, 9.169], [6.361, 10.442, 12.189], [0.046, 7.358, 6.946], [2.566, 5.158, 10.308], [9.283, 4.572, 10.409], [7.828, 9.237, 7.536], [9.534, 9.545, 22.137], [3.405, 7.297, 17.569], [6.12, 4.882, 18.229], [0.147, 0.795, 21.857], [6.866, 7.795, 23.228], [5.714, 2.545, 23.667], [4.275, 2.543, 22.148], [2.906, 9.537, 23.61], [8.484, 9.792, 16.8], [0.462, 6.046, 23.673], [3.904, 9.621, 19.773], [5.715, 6.048, 23.667], [6.624, 0.071, 19.106], [9.578, 2.553, 20.033], [6.866, 4.296, 23.233], [2.905, 6.04, 23.621], [8.516, 1.863, 17.708], [0.148, 4.294, 21.861], [9.531, 2.546, 22.14], [2.974, 7.779, 19.501], [2.869, 0.794, 21.662], [5.394, 4.293, 21.851], [2.906, 2.536, 23.626], [5.993, 7.385, 18.545], [9.533, 6.046, 22.136], [1.606, 5.843, 19.03], [0.462, 2.543, 23.677], [8.231, 2.712, 15.303], [8.524, 4.541, 18.194], [3.153, 1.435, 17.504], [6.333, 4.663, 15.572], [7.595, 6.162, 19.107], [1.824, 6.109, 16.9], [8.874, 5.836, 15.257], [1.404, 9.566, 15.349], [5.396, 7.792, 21.842], [4.277, 6.041, 22.147], [2.872, 7.781, 21.662], [8.153, 2.549, 23.605], [10.05, 8.754, 17.943], [10.41, 10.471, 14.469], [4.046, 6.035, 20.054], [1.614, 7.791, 23.246], [1.613, 4.29, 23.253], [8.122, 4.295, 21.648], [0.449, 10.471, 17.077], [5.038, 6.134, 17.04], [8.122, 0.799, 21.648], [6.863, 0.796, 23.231], [9.446, 5.968, 20.064], [4.792, 0.799, 18.66], [8.153, 9.546, 23.598], [3.232, 4.257, 19.485], [1.229, 8.567, 19.092], [8.347, 0.936, 19.494], [2.87, 4.283, 21.669], [0.463, 9.543, 23.674], [4.279, 9.542, 22.139], [6.152, 7.469, 15.967], [1.615, 0.791, 23.249], [3.718, 5.892, 15.325], [0.15, 7.796, 21.852], [10.352, 4.404, 19.147], [5.714, 9.545, 23.66], [8.154, 6.049, 23.6], [5.444, 1.759, 13.921], [8.124, 7.793, 21.645], [9.51, 9.884, 19.696], [8.502, 7.489, 18.011], [5.392, 0.795, 21.846], [7.154, 3.445, 17.055], [9.411, 0.986, 16.022], [1.493, 0.673, 19.539], [9.245, 3.967, 13.104], [4.412, 1.256, 15.722], [7.118, 3.435, 13.666], [6.593, 5.337, 12.902], [0.782, 7.828, 16.472], [5.117, 10.187, 16.922], [6.666, 8.927, 17.386], [9.983, 4.283, 15.231], [7.151, 6.326, 14.722], [2.742, 0.454, 14.971], [1.999, 2.926, 16.863], [4.241, 2.504, 19.923], [3.345, 4.571, 17.481], [0.401, 2.392, 15.679], [0.405, 4.6, 17.167], [1.533, 1.789, 13.197], [3.22, 3.153, 15.125], [5.673, 2.198, 17.286]]}, "structure_after_r2SCAN": {"cell_angstrom": [10.5, 10.5, 29.0], "elements": "O O O O O Si Si O Si Si Si O Si Si O O O Si O Si Si O O Si Si Si O O O O O Si O O O O O O O O Si O O O Si O O O O O O O O Si O O O Si Si O Si Si Si O Si O Si O O O O O Hf O O O Hf O Hf O O O O O O O Hf O O O Hf Hf O O O O Hf O O O O O O Hf Hf O Hf O Hf O O Hf O O Hf Hf O O Hf O Hf O Hf O Hf O Hf O O Hf O Hf O O Hf O O O O O O O Hf Hf Ba O Sc Sc O O O Sc Sc Sc O Sc O O O O Ba O O", "tags": "1010110000001111001011010011000100110011101000010101110010110100101101102112222212121122122122212121111111122221112221122112111222121212212112111111111111111111111", "positions_angstrom": [[3.048, 7.14, 11.881], [6.463, 9.793, 5.323], [8.715, 6.672, 11.806], [7.145, 3.904, 5.704], [6.78, 2.721, 11.805], [9.454, 0.819, 9.126], [5.062, 9.721, 6.161], [4.737, 3.018, 6.247], [2.286, 0.317, 6.241], [1.471, 7.931, 7.51], [6.609, 5.971, 8.596], [3.157, 4.156, 7.977], [2.266, 5.778, 11.707], [9.66, 5.353, 11.774], [1.418, 8.277, 9.113], [2.811, 4.717, 12.813], [5.326, 6.929, 8.222], [5.747, 4.28, 6.439], [1.456, 5.44, 14.962], [3.699, 2.698, 7.437], [1.431, 9.657, 9.984], [4.359, 1.516, 11.292], [3.79, 0.089, 5.605], [2.971, 4.986, 14.455], [8.681, 3.822, 6.272], [6.807, 9.943, 8.59], [10.425, 10.272, 9.884], [4.259, 9.3, 11.976], [4.597, 8.189, 6.051], [6.177, 4.528, 7.99], [0.676, 4.201, 8.616], [3.538, 1.54, 9.908], [8.748, 3.639, 7.892], [8.982, 10.395, 5.384], [0.672, 5.902, 11.839], [6.708, 6.043, 10.174], [1.889, 9.407, 6.952], [8.011, 6.479, 7.876], [9.79, 2.238, 9.831], [7.838, 0.584, 9.178], [2.161, 4.11, 9.235], [4.516, 2.015, 8.656], [1.312, 3.634, 18.776], [9.978, 0.842, 7.6], [9.97, 1.032, 5.984], [5.452, 10.163, 7.7], [8.366, 7.775, 5.561], [2.372, 2.706, 10.067], [2.732, 6.909, 7.257], [1.668, 9.38, 11.55], [0.962, 0.732, 5.377], [2.293, 8.65, 13.922], [2.663, 0.189, 9.591], [2.836, 8.637, 12.431], [9.45, 2.54, 5.625], [2.49, 1.681, 7.114], [6.51, 7.952, 12.149], [7.912, 9.303, 5.902], [5.813, 9.28, 11.525], [6.191, 9.234, 9.926], [9.066, 6.73, 6.616], [7.114, 6.527, 11.637], [4.341, 6.862, 6.912], [4.889, 5.607, 6.007], [5.733, 1.603, 12.244], [9.337, 5.275, 5.934], [9.726, 3.71, 9.165], [6.424, 10.621, 12.16], [0.046, 7.358, 6.946], [2.578, 5.291, 10.209], [9.302, 4.726, 10.313], [7.828, 9.237, 7.536], [9.242, 10.054, 21.875], [3.061, 7.772, 17.274], [5.862, 5.348, 17.882], [-0.146, 1.304, 21.596], [6.573, 8.303, 22.966], [5.422, 3.054, 23.406], [3.982, 3.052, 21.886], [2.614, 10.045, 23.348], [8.288, 10.222, 16.58], [0.17, 6.554, 23.411], [3.651, 10.121, 19.552], [5.422, 6.557, 23.406], [6.394, 0.496, 18.87], [9.304, 3.016, 19.794], [6.574, 4.804, 22.971], [2.612, 6.548, 23.359], [8.376, 2.264, 17.473], [-0.145, 4.802, 21.599], [9.239, 3.054, 21.878], [2.775, 8.305, 19.253], [2.577, 1.302, 21.4], [5.102, 4.802, 21.59], [2.613, 3.044, 23.364], [5.68, 7.865, 18.362], [9.24, 6.554, 21.874], [1.286, 6.25, 18.863], [0.17, 3.051, 23.415], [8.204, 3.049, 15.086], [8.227, 4.95, 18.037], [2.936, 1.843, 17.275], [6.319, 4.801, 15.229], [7.297, 6.602, 18.87], [1.427, 6.534, 16.835], [8.713, 6.193, 14.93], [1.223, 9.887, 15.142], [5.104, 8.3, 21.58], [3.985, 6.55, 21.885], [2.58, 8.29, 21.4], [7.861, 3.057, 23.343], [9.78, 9.178, 17.716], [10.262, 10.814, 14.24], [3.772, 6.522, 19.774], [1.322, 8.299, 22.985], [1.32, 4.799, 22.991], [7.83, 4.804, 21.386], [0.295, 10.836, 16.837], [4.712, 6.637, 16.838], [7.83, 1.308, 21.386], [6.571, 1.304, 22.969], [9.157, 6.451, 19.803], [4.572, 1.272, 18.445], [7.861, 10.054, 23.336], [2.948, 4.731, 19.27], [1.01, 8.993, 18.822], [8.099, 1.368, 19.256], [2.577, 4.791, 21.407], [0.171, 10.051, 23.413], [3.987, 10.05, 21.877], [5.982, 7.832, 15.786], [1.322, 1.3, 22.987], [3.992, 6.123, 14.91], [-0.142, 8.304, 21.591], [10.049, 4.821, 18.968], [5.422, 10.054, 23.399], [7.862, 6.558, 23.338], [5.416, 2.014, 13.795], [7.832, 8.302, 21.384], [9.27, 10.333, 19.464], [8.206, 7.93, 17.784], [5.1, 1.304, 21.584], [6.983, 3.82, 16.836], [9.293, 1.365, 15.797], [1.226, 1.128, 19.288], [9.439, 4.255, 12.933], [4.196, 1.595, 15.507], [7.026, 3.662, 13.535], [6.603, 5.504, 12.749], [0.418, 8.207, 16.256], [4.876, 10.58, 16.73], [6.446, 9.34, 17.172], [9.856, 4.663, 15.0], [6.911, 6.595, 14.546], [2.58, 0.731, 14.686], [1.814, 3.379, 16.659], [3.987, 3.001, 19.668], [3.055, 5.107, 17.245], [0.308, 2.774, 15.454], [0.062, 5.004, 16.971], [1.323, 2.184, 13.026], [3.141, 3.463, 15.007], [5.502, 2.588, 17.108]]}, "run_times": ["melt and quench of 2 cells with the learned potential PET-MAD, 64 runs (163 atoms): 2,089 to 5,390 s each on 4 vCPUs (AMD EPYC, Intel Xeon).", "r²SCAN relaxation, 128 runs (163 atoms): 116 to 1,160 s each on 16 vCPUs (AMD EPYC, Intel Xeon).", "HSE06 single point, 4 runs (163 atoms): 442 to 1,558 s each on 16 vCPUs (AMD EPYC, Intel Xeon)."]}